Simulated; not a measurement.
{"formula": "Fe2CoNi5", "space_group": "Pbam", "property": "magnetic ground state among collinear orders", "method": {"name": "r²SCAN", "program": "dft", "known_error": "On metals of V to Ni other than oxides and halides in our tests, it told rightly whether a magnet has a net moment or is an antiferromagnet in 82 of 96, made strong magnets' net moments 14% too large on average, and gave moments to 13 of 22 that have no magnetic order. Its competing phases and elements may have used any of our builds. Put on one zero, their energies agreed within 0.13 meV per atom in nine of ten, but about one magnetic run in fifty ended in another state."}, "notes": ["The moments are spins alone, and a site's is that within a sphere whose radius is about 0.4 of its atom's shortest bond.", "A label such as Ni1 counts that element's sites, in the structure's order.", "Moments that are too large can reverse the polarisation's sign, as they do in iron.", "r²SCAN puts the magnetic metals Cr, Fe and Co too low in energy beside many of their compounds, so one that has been made can seem unstable, most of all where that element is among its competing phases.", "In our tests r²SCAN made most magnetic metals' net moments too large, a few by over half. A weak moment can be several times too large, and even a large one may not be real."], "caution": "Some of these results are doubtful; see the notes after them.", "values": {"magnetic_order": "ferromagnetic", "kind_of_order_is_decided_in_this_method": true, "net_moment_μB_per_formula_unit": 11.25, "magnetisation_T": 1.51, "site_moments_μB": {"Fe": 3.11, "Co": 1.83, "Ni1": 0.79, "Ni2": 0.77, "Ni3": 0.79}, "spin_polarisation_at_fermi_level_percent": -33, "list_of_orders": [{"order": "parallel spins", "energy_meV_per_magnetic_atom": 0}, {"order": "spins opposed in none of the Co–Fe pairs at 2.46 Å, 2/3 of the Fe–Fe pairs at 3.55 Å and half of the Co–Fe pairs at 4.34 Å", "energy_meV_per_magnetic_atom": 91}, {"order": "spins opposed in none of the Co–Fe pairs at 2.46 Å, 2/3 of the Fe–Fe pairs at 3.55 Å and 3/4 of the Co–Fe pairs at 4.34 Å", "energy_meV_per_magnetic_atom": 104}, {"order": "spins opposed in all of the Co–Fe pairs at 2.46 Å, 2/3 of the Fe–Fe pairs at 3.55 Å and half of the Co–Fe pairs at 4.34 Å (1.3 μB on Co)", "energy_meV_per_magnetic_atom": 173}]}, "structure": {"cell": {"a": 4.98, "b": 9.967, "c": 3.501}, "sites": [["Fe", "4g", 0.2428, 0.1232, 0], ["Co", "2b", 0, 0, 0.5], ["Ni", "2d", 0, 0.5, 0.5], ["Ni", "4g", 0.2427, 0.3736, 0], ["Ni", "4h", 0.0081, 0.7497, 0.5]], "relaxed_in": "r²SCAN", "starting_structure": "a calculated one from the Alexandria database"}, "ground_state": {"method": "r²SCAN", "program": "dft", "energy_above_hull_meV_per_atom": 10}, "notes_on_the_results": {"notes": ["By their coarse meshes of k-points, the list's energies can be several meV off.", "The polarisation is averaged over about 0.1 eV, and is negative since it favours the minority spin.", "This is the lowest state found from 22 collinear starts. The list's distances and energies, per Fe or Co or Ni atom, are from rougher runs with fewer k-points, on the structure relaxed from parallel spins. With the two compared states relaxed and with the full k-points, the best other state lies 89 meV per Fe or Co or Ni atom higher. The list leaves out further states, from +123 up."]}}